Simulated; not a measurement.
{"formula": "Ba6Pd2Cu", "space_group": "C2/m", "property": "magnetic ground state among collinear orders", "method": {"name": "r²SCAN+rVV10", "program": "dft", "known_error": "On metals with no moment on V to Ni or in an f shell in our tests, it told rightly whether a magnet has a net moment or is an antiferromagnet in 4 of 7, gave moments to 7 of 18 that have no magnetic order, and made weak magnets' moments several times too large. Its competing phases and elements may have used any of our builds. Put on one zero, their energies agreed within 0.13 meV per atom in nine of ten, but about one magnetic run in fifty ended in another state."}, "notes": ["The polarisation is averaged over about 0.1 eV."], "caution": "Some of these results are doubtful; see the notes after them.", "values": {"magnetic_order": "ferromagnetic", "kind_of_order_is_decided_in_this_method": false, "net_moment_μB_per_formula_unit": 0.6, "magnetisation_T": 0.017, "spin_polarisation_at_fermi_level_percent": 28, "list_of_orders": [{"order": "parallel spins", "energy_meV_per_magnetic_atom": 0}, {"order": "no moments", "energy_meV_per_magnetic_atom": 13.4}]}, "structure": {"cell": {"a": 19.697, "b": 4.612, "c": 9.033, "beta": 101.29}, "sites": [["Ba", "4i", 0.1661, 0, 0.095], ["Ba", "4i", 0.1698, 0, 0.5737], ["Ba", "4i", 0.4955, 0, 0.7522], ["Pd", "4i", 0.3337, 0, 0.6678], ["Cu", "2a", 0, 0, 0]], "relaxed_in": "r²SCAN+rVV10", "starting_structure": "a calculated one from the Alexandria database"}, "ground_state": {"method": "r²SCAN+rVV10", "program": "dft", "energy_above_hull_meV_per_atom": 40}, "notes_on_the_results": {"notes": ["By their coarse meshes of k-points, the list's energies can be several meV off.", "The magnetic order is undecided, since no order with opposed spins was tried. The values are for parallel spins. The moment lies between the atoms. DFT often gives a metal weak moments that the real one lacks, so this one's may not be real.", "This is the lowest state found from two collinear starts. The list's distances and energies, per Pd or Cu atom, are from rougher runs with fewer k-points, on the structure relaxed from parallel spins. With the two compared states relaxed and with the full k-points, the best other state lies 9.4 meV per Pd or Cu atom higher. Most of the moment lies outside the spheres of the atoms that count as magnetic, so these energies aren't couplings between those atoms' spins."]}}